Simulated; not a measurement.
{"material": "amorphous Si₆₂Sc₂₂Al₁₁Ta₅ oxide", "family": "silicate, aluminate and oxynitride glasses", "design": {"Al": 11, "Mg": 0, "Sr": 0, "La": 0, "Y": 0, "Sc": 22, "Ta": 5, "Ti": 0, "nitrogen": 0}, "nominal_atomic_percent": {"Si": 21.68, "Sc": 7.69, "Al": 3.85, "Ta": 1.75, "O": 65.03}, "method": "A learned potential (a NEP fitted to r²SCAN) cooled 16 melts of about 401 atoms from 3859 K at 7 K/ps in LAMMPS. Anions were kept from pairing in the melts, and any percentage of N in the name is of the anions. The densities and neighbours are the potential's, at 300 K, over the 16 that stayed amorphous. The mean coordination counts the anions around a cation, which lie within 2.4 Å of Al, 2.75 Å of Sc, 2.1 Å of Si and 2.6 Å of Ta. The neighbours are counted in the same way. The rest are means over small cells, which the potential quenched faster. r²SCAN in the DFT code relaxed the atoms without spin, in a cell whose volume the potential had set, and HSE06 was run on the result. A gap lies between a cell's highest filled and lowest empty levels at Γ, so tail and defect states count. The formation energy is from the elements' crystals and O₂ and N₂ molecules, with no correction. The quench is many orders of magnitude faster than any real melt's, and the glass has no hydrogen or pores, so a deposited film may be denser or lighter. This composition may crystallise or unmix when it is really melted.", "check_against_measurements": {"summary": "This method's density was compared with 56 measurements on bulk silicate, aluminate and oxynitride glasses, of which 23 were new after the potential's last refit. It was 4% low on average and 11% low at worst, in the only glass with Ta, and a change between two glasses was off by 3.7% (root mean square). Only one glass had Ti, and every one with nitrogen also had Mg, Sr, Sc, Y or La. The number density is the same quantity over the known mean mass, so it has the same errors. No deposited film was compared, and nor was any gap, formation energy or coordination number.", "properties": {"density": {"bar": "met", "least_change_taken_as_resolved": "8%"}, "number density": {"bar": "met", "least_change_taken_as_resolved": "8%"}}}, "density_g_per_cm3": {"mean": 2.821, "standard_error": 0.009}, "atoms_per_nm3": {"mean": 70.335, "standard_error": 0.23}, "mean_coordination": {"mean": 4.401, "standard_error": 0.007}, "formation_energy_ev_per_atom": {"mean": -3.073, "standard_error": 0.01}, "r2scan_gap_ev": {"mean": 4.407, "standard_error": 0.096}, "hse06_gap_ev": {"mean": 5.66, "standard_error": 0.087}, "each_glass_density_g_per_cm3": [2.839, 2.848, 2.818, 2.746, 2.834, 2.85, 2.779, 2.882, 2.857, 2.803, 2.761, 2.844, 2.803, 2.832, 2.799, 2.837], "neighbours": {"Al": {"O": {"number": 4.13, "distance_angstrom": 1.782}}, "Sc": {"O": {"number": 5.462, "distance_angstrom": 2.152}}, "Si": {"O": {"number": 4.001, "distance_angstrom": 1.628}}, "Ta": {"O": {"number": 5.286, "distance_angstrom": 1.97}}}, "small_cells": {"asked": 6, "relaxed": 6, "with_hse06": 6, "whose_relaxation_ended_early": 0, "with_crystalline_order": 0}, "run_times": ["a learned potential's quench at 7 K/ps in LAMMPS, 4 melts to a run, 4 runs (398 to 403 atoms): 3,270 to 4,463 s each on 4 vCPUs (AMD EPYC).", "a learned potential's quench of 6 small cells in LAMMPS (80 atoms): 206 s on 4 vCPUs (AMD EPYC).", "r²SCAN relaxation, 6 runs (77 to 83 atoms): 21 to 101 s each on 16 vCPUs (AMD EPYC, Intel Xeon).", "r²SCAN single point, 6 runs (77 to 83 atoms): 4 to 25 s each on 16 vCPUs (AMD EPYC, Intel Xeon).", "HSE06 single point, 6 runs (77 to 83 atoms): 15 to 41 s each on 16 vCPUs (AMD EPYC, Intel Xeon)."]}